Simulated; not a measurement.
{"formula": "ZnSb2O4", "space_group": "P4_2/mbc", "property": "point defect", "of": {"defect": "interstitial H"}, "method": {"name": "HSE06 supercell at one k-point, with the atoms held where r²SCAN left them after a search in PBEsol, and corrected for its size", "program": "VASP 6.6.1, with our DFT code for the band gap and the permittivities, and pydefect 0.10.1 for the correction", "known_error": "Hydrogen's levels were 0.09 eV from measured ones on average in eight semiconductors, though in wide gaps it came out deep where a shallow state is also seen."}, "notes": ["Charges from +1 to −1 were calculated, in a supercell of 56 atoms whose images lie 10.4 Å apart. There, at one mean-value k-point, away from Γ, VASP relaxed 13 defect structures with PBEsol, and then, with r²SCAN, the best at each charge that the defect held. A relaxation stops, often at its first step in the second functional, once it is predicted to gain under 4 meV more in the first or 8 meV in the second, and that gain is counted. One that runs out of steps may have up to 50 meV left. The size correction (after Kumagai and Oba) uses a static permittivity of 10.3 to 11.8 by axis.", "VASP then ran HSE06 on four of the defect's structures and on the perfect cell, with the atoms held. Those are the states that were stable in r²SCAN or might become so, and the hybrid hasn't tested any other charge. The valence-band top is the perfect cell's highest level, moved by r²SCAN's step from its k-point to the true top, and the gap of 3.6 eV is HSE06's by our DFT code. These values leave out spin–orbit coupling, which hardly changes the ground state's gap.", "Only its likeliest places were calculated, so a lower one may have been missed. Only the nearest neighbours are listed, so longer bonds may be left out.", "The remaining notes are on the crystal's structure and ground state.", "The gap in r²SCAN is typically 20 to 30% too narrow, by our tests."], "caution": "Some of these results are doubtful; see the notes after them.", "structure": {"cell": {"a": 8.559, "c": 5.949}, "sites": [["Zn", "4d", 0, 0.5, 0.25], ["Sb", "8h", 0.1633, 0.1782, 0], ["O", "8g", 0.1806, 0.6806, 0.25], ["O", "8h", 0.138, 0.4043, 0]], "relaxed_in": "r²SCAN", "starting_structure": "a measured one from the Crystallography Open Database"}, "values": {"host_band_gap_eV": 3.63, "stable_charges": null, "transition_levels": [{"charges": "+1/-1", "above_valence_band_eV": null, "below_conduction_band_eV": null}]}, "ground_state": {"method": "r²SCAN", "program": "our DFT code", "energy_above_hull_meV_per_atom": 0, "magnetic_order": "none"}, "notes_on_the_results": {"notes": ["As the Fermi level rises through the gap, the defect's charge seems to go from +1 to −1. (+1/−1) isn't settled: at a charge of 0, the study in r²SCAN, with self-interaction taken out, traps its electron, and the hybrid binds it less than that study does, and by under 0.6 eV if at all, on a structure from that study. Whatever that state's energy, the charges +1 and −1 cross 2.90 eV above the valence-band top and 0.72 eV below the conduction-band bottom, so the donor level is at least that deep. The charge of −1 may not be stable at all, since the state at a charge of 0 may lie lower.", "Counting from the valence-band top, the study from r²SCAN's energies, in the same gap, has (+1/−1) at 2.74 eV.", "At a charge of +1, it has 1 O at 0.99 Å. At a charge of −1, it has 2 Sb at 2.01 to 2.33 Å.", "These further numbers aren't settled. A state at a charge of 0 isn't counted, since a carrier is bound less than in r²SCAN with its self-interaction taken out. If it is counted, then by HSE06's own states, at +1, 0 and −1, the metastable (+1/0) lies 0.34 eV below the conduction-band bottom.", "HSE06 often makes so wide a gap too narrow, by a few tenths of an eV or, in the widest, by over 2 eV, so levels may lie further from one edge or both than is given, and one just inside the true gap may be missed.", "The remaining notes are on the crystal's structure and ground state.", "Learned potentials relaxed some other structures of this formula and put them higher, and DFT didn't calculate them, so one may still be lower."]}, "run_times": {"this_property": ["Our DFT code, r²SCAN single point (28 atoms, 24 k-points): 15 s on 4 vCPUs (AMD EPYC).", "Our DFT code, HSE06 single point with band energies (28 atoms, 16 k-points, bands at 2 k-points): 1.8 min on 16 vCPUs (AMD EPYC).", "Our DFT code, r²SCAN single point with band energies (28 atoms, 54 k-points, bands at 4 k-points): 21 s on 4 vCPUs (AMD EPYC).", "Our DFT code, r²SCAN DFPT Γ-point phonons, permittivity and Born charges with their ground state (28 atoms, 24 k-points, further k-points of its own for the field's response): 74 s on 16 vCPUs (AMD EPYC).", "pydefect, finite-size charge corrections, 18 runs: 2 to 3 s each on 4 vCPUs (AMD EPYC), summing to 39 s.", "Its runs, timed or not, include those on the perfect crystal, and the semilocal search for the defect's structures."]}}